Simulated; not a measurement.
{"title": "First ligand exchange, on β-Si₃N₄(0001) with 6.0 NH₂ and 6.0 NH per nm²: ScCp₃ binds at N–H and loses Cp as CpH", "sort": "first ligand exchange", "process": "Steps of this sort occur in a precursor's half-cycle of atomic layer deposition. These molecules and this surface are one of many combinations that were calculated for comparison, and need not be a working process.", "equation": "N–H* + ScCp₃ → N–Sc(C₅H₅)₂* + CpH", "notation": "A star marks what is bound to the surface. Cp is cyclopentadienyl.", "surface": "β-Si₃N₄(0001) with 6.0 NH₂ and 6.0 NH per nm²", "molecules": ["ScCp₃, tris(cyclopentadienyl)scandium", "CpH, cyclopentadiene"], "series": [{"series": "on several surfaces: ScCp₃ binds at X–H and loses Cp as CpH", "what_changes": "the surface", "here": "β-Si₃N₄(0001) with 6.0 NH₂ and 6.0 NH per nm²"}, {"series": "on β-Si₃N₄(0001) with 6.0 NH₂ and 6.0 NH per nm²: M(C₅H₅)₃ binds at N–H and loses Cp as CpH", "what_changes": "the central atom M", "here": "Sc"}], "method": {"slab": "The slab was cut from the bulk crystal, with five atomic planes. Its lowest layers are held at the bulk's places, and their cut bonds are capped with H. Its top was annealed with the learned potential PET-MAD-S 1.6, and r²SCAN+rVV10 then chose among several forms. The cell has r²SCAN+rVV10's own lattice constants. The crystal's own narrow channels run straight through the slab, to its held back. For this record DFT relaxed all but the 60 held atoms of the slab's 159 (Si₄₅N₆₉H₄₅), in a periodic cell of 13.16 by 13.16 Å at 120° (1.50 nm²) that is 27.5 Å high. Any DFT that went into making the slab beforehand, as for its lattice constants, was done in our DFT code, another plane-wave PAW code.", "dft": "Plane-wave PAW DFT in VASP 6.6.1, with a cutoff of 500 eV, the Γ point alone, Gaussian smearing of 0.01 eV and a dipole correction. Each gas is one molecule in a box, at the same cutoff. The PAW datasets are VASP's C_GW_new, H_GW, N_GW_new, Sc_sv_GW and Si, whose projectors are applied in real space on slabs. Structures were converged on r²SCAN+rVV10's own forces, to 0.03 eV/Å unless a doubt says otherwise, by our optimiser, in which a learned potential only chooses the next point. Each energy is then a single point from a fresh start, with its total moment held at a whole number. Where a closed shell on a slab had orbitals that polarise easily, or a narrow gap, a start with opposed moments was tried too, and a triplet if that won, if the gap was narrow or, in r²SCAN+rVV10, if one atom had filled and empty levels close together. A molecule with a small gap was tried at other total moments. Other methods began from r²SCAN+rVV10's moments, and on a slab kept an open shell's total. The lowest state is given, and that search can miss a lower one. The values in HSE06-D3(BJ), rev-vdW-DF2 and RPBE are such single points on r²SCAN+rVV10's structures, and not those methods' own minima or saddles. RPBE has no dispersion term, so can put a state that dispersion binds, as it does a large adsorbed molecule, far too high. Short launches in RPBE start each run, seed its spins, and print the charges of r²SCAN+rVV10's orbitals, which they then hold still. Their energies and forces, of which VASP can warn, aren't used.", "search": "Paths were searched with the potential PET-MAD (PET-MAD-S 1.6, learned from r²SCAN without spin), with D3(BJ) added. From 18 choices of reacting atoms it relaxed 194 poses with the bonds half made, tried to climb from 32 of them to saddles, and drove the bonds from 20 other starts, and found 47 paths, repeats included. The choices were of these sorts: at an NH₂ bonded to one Si, with that group's own hydrogen; at an NH bonded to two Si, with that group's own hydrogen; at an NH₂ bonded to one Si, with the proton of a neighbour, an NH bonded to two Si; at an NH bonded to two Si, with the proton of a neighbour, an NH₂ bonded to one Si; at an NH bonded to two Si, with that group's own hydrogen, from a start that also touches an NH₂ bonded to one Si; at an NH₂ bonded to one Si, with that group's own hydrogen, from a start that also touches an NH bonded to two Si; at an NH₂ bonded to one Si, with that group's own hydrogen, from a start that also touches an NH₂ bonded to one Si. A second learned potential made 146 further searches for saddles and relaxed 200 poses of the adsorbed gas. The path that is given began as the second potential's proposal. 10 of the lowest paths were then tried in DFT. The record gives one that runs downhill from the gas if there is one, and otherwise the lowest, preferring those without side reactions. Each saddle has a negative curvature in DFT, and was followed down on both sides. A lower path, or another reaction altogether, may exist. Any barrier between the gas and the path's start wasn't searched for in DFT.", "clusters": "A value “on a cluster” is the slab's in HSE06-D3(BJ), plus the named method's less HSE06-D3(BJ)'s on C15H20NScSi, which is cut from each structure around the reacting atoms, with H on its 3 cut bonds. A gas is its own cluster. Those runs are PySCF's, all-electron and scalar-relativistic (X2C), with density fitting and no counterpoise correction. The functionals are in x2c-TZVPPall with added diffuse functions, and the VV10 and rVV10 terms are evaluated on densities that were converged without them. Whatever the cluster leaves out, such as most of a molecule's binding by dispersion, stays the hybrid's. As a test of the cut, the change from r²SCAN+rVV10 to HSE06-D3(BJ) in the barrier differs by 0.02 eV between cluster and slab, or 2% of that value. In six other cases, ωB97M-V's values on a cluster lay a mean 0.07 eV (6%) from its values on the whole slab in our DFT code, mostly binding more, and 0.19 eV (25%) for one adsorption.", "zero_point_terms": "They are harmonic, from the vibrations of 15 atoms at and around the reacting bonds, with all the others held. Each is for r²SCAN+rVV10's own states, and needn't suit a method whose value is between others. None is given for a value whose free molecule isn't wholly among those atoms. DFT's are from central differences of 0.03 Å, which soften the turning of an X–H, so that a free H₂'s or HF's reads up to about 200i cm⁻¹. "}, "known_errors": ["This sort of step missed our check against measurements. Against 4 measured apparent activation energies, of silanes with silica's OH and of water with Al–CH₃, with zero-point terms added, r²SCAN+rVV10 was off by 0.27 eV on average (31% of their mean size), and too low in 2. On the same structures the error was 0.26 eV (30%) in HSE06-D3(BJ), 0.28 eV (33%) in rev-vdW-DF2, 0.48 eV (56%) in RPBE. Of 5 differences over 0.3 eV between those cases, r²SCAN+rVV10 had the right sign in 3, and was off by 0.45 eV (55%) on average. One reference was measured in supercritical CO₂, and one is our slope through two measured rates. No barrier of a metal precursor, or on a nitride, was checked. As a rough test of energies, one molecule's ligand exchanges in r²SCAN+rVV10 released this share of a whole cycle's measured heat, which includes the film's condensation: 72% for Al₂O₃. These checks, and any counts of repeated searches, are from calculations in our DFT code, another code. On our DFT code's structures for 81 cases, VASP's barriers and energies differed from that code's by a mean 0.016 eV in r²SCAN+rVV10 (1.4% of their mean size), by 0.009 eV or less in HSE06-D3(BJ) and RPBE (under 1%), and by 0.031 eV in rev-vdW-DF2 (3%). In the 38 quickest of 64 cases that were repeated whole, r²SCAN+rVV10's values differed by a median 0.013 eV (1%). But three of those searches ended with another path or site, and had values up to fourfold, or 1.5 eV, apart.", "In 97 random steps of this kind, searched with one potential, a second search with twice the tries found a path more than 0.1 eV lower, or one with no barrier, in 16, where barriers averaged 0.9 eV. Three slower ones hadn't ended, and neither search can find a mechanism that wasn't among its routes.", "In our DFT code, a finer k-mesh moved barriers and reaction energies by under 0.01 eV on average (under 1%), and by 0.17 eV at most.", "Energies are electronic ones, extrapolated to no smearing, with no zero-point, thermal or entropy terms and no spin–orbit coupling. They hold for this slab and coverage, and the slab's size wasn't varied for this case."], "reacting_bonds": {"site_and_mechanism": "at an NH₂ bonded to one Si, with that group's own hydrogen", "bonds_to_form": ["H137–C171", "Sc160–N134"], "bonds_to_break": ["N134–H137"], "bonds_free_to_break_or_stay": ["Sc160–C171", "Sc160–C172", "Sc160–C173", "Sc160–C174", "Sc160–C175"]}, "outcome": "Two saddles were found on the path.", "values": [{"quantity": "barrier", "definition": "The energy of saddle 2 less that of intermediate 1. It's the path's largest rise from a minimum to a later saddle.", "eV": {"r²SCAN+rVV10": 1.52, "HSE06-D3(BJ)": 1.61, "rev-vdW-DF2": 1.44, "RPBE": 1.59, "ωB97M-V on a cluster": 1.74}, "agreement": "The slab's 3 methods with dispersion span 0.17 eV, or 11% of r²SCAN+rVV10's value.", "zero_point_term_to_add_eV": {"r²SCAN+rVV10": -0.13}}, {"quantity": "saddle's energy from the gas", "definition": "The energy of saddle 2 less that of the reactants apart. It's negative where the saddle lies below the gas's level.", "eV": {"r²SCAN+rVV10": 0.51, "HSE06-D3(BJ)": 0.47, "rev-vdW-DF2": 0.61, "RPBE": 2.55, "ωB97M-V on a cluster": 0.66}, "agreement": "The slab's 3 methods with dispersion agree on the sign, and span 0.14 eV, or 27% of r²SCAN+rVV10's value. RPBE, without dispersion, has the same sign as r²SCAN+rVV10."}, {"quantity": "reverse barrier", "definition": "The energy of saddle 2 less that of the path's end. It's the largest such rise on the way back from the path's end.", "eV": {"r²SCAN+rVV10": 0.79, "HSE06-D3(BJ)": 0.94, "rev-vdW-DF2": 0.82, "RPBE": 1.56, "ωB97M-V on a cluster": 1.11}, "agreement": "The slab's 3 methods with dispersion span 0.15 eV, or 19% of r²SCAN+rVV10's value.", "zero_point_term_to_add_eV": {"r²SCAN+rVV10": -0.08}}, {"quantity": "largest rise", "definition": "Each method's own largest rise from one state to a later one, between the reactants and the products, among the states that it calculated. In r²SCAN+rVV10 it's from intermediate 1 to saddle 2.", "eV": {"r²SCAN+rVV10": 1.52, "HSE06-D3(BJ)": 1.61, "rev-vdW-DF2": 1.44, "RPBE": 2.55, "ωB97M-V on a cluster": 1.74}, "agreement": "The slab's 3 methods with dispersion span 0.17 eV, or 11% of r²SCAN+rVV10's value.", "zero_point_term_to_add_eV": {"r²SCAN+rVV10": -0.13}}, {"quantity": "adsorption energy", "definition": "The energy of intermediate 1 less that of the reactants apart. It's negative where the gas binds, before it reacts. In that state a ligand has slipped on its centre (Sc160–C172, Sc160–C173 and Sc160–C174 parted). Only places near the reacting sites were searched.", "eV": {"r²SCAN+rVV10": -1.01, "HSE06-D3(BJ)": -1.14, "rev-vdW-DF2": -0.83, "RPBE": 0.96, "ωB97M-V on a cluster": -1.08}, "agreement": "The slab's 3 methods with dispersion agree on the sign, and span 0.31 eV, or 31% of r²SCAN+rVV10's value. RPBE, without dispersion, has the opposite sign to r²SCAN+rVV10."}, {"quantity": "reaction energy", "definition": "The energy of the products apart less that of the reactants apart. It's negative where the step releases energy. The surface after was relaxed from this path's end, and may not be in its lowest form.", "eV": {"r²SCAN+rVV10": 0.11, "HSE06-D3(BJ)": -0.06, "rev-vdW-DF2": 0.12, "RPBE": 0.76, "ωB97M-V on a cluster": -0.04}, "agreement": "The slab's 3 methods with dispersion disagree on the sign, and span 0.18 eV, or 164% of r²SCAN+rVV10's value. RPBE, without dispersion, has the same sign as r²SCAN+rVV10. ωB97M-V on a cluster has the opposite sign to r²SCAN+rVV10."}, {"quantity": "reaction energy to the lowest product found", "definition": "The same equation's energy, to the lowest product of a separate search over sites and conformers, which a learned potential proposed and DFT relaxed. No path to that product was calculated. This case's series take this value. Its route or site, before it relaxed: at an NH₂ bonded to one Si, with that group's own hydrogen. In it N134 is bonded to H140, Si86 and Sc160.", "eV": {"r²SCAN+rVV10": 0.03, "HSE06-D3(BJ)": -0.16, "rev-vdW-DF2": 0.04, "RPBE": 0.67}, "agreement": "The slab's 3 methods with dispersion disagree on the sign, and span 0.20 eV."}, {"quantity": "reaction energy before anything leaves", "definition": "The energy of the path's end less that of the reactants apart.", "eV": {"r²SCAN+rVV10": -0.27, "HSE06-D3(BJ)": -0.47, "rev-vdW-DF2": -0.22, "RPBE": 0.99, "ωB97M-V on a cluster": -0.44}, "agreement": "The slab's 3 methods with dispersion agree on the sign, and span 0.25 eV, or 93% of r²SCAN+rVV10's value. RPBE, without dispersion, has the opposite sign to r²SCAN+rVV10."}, {"quantity": "desorption energy of what leaves", "definition": "The energy of the products apart less that of the path's end. It includes the surface's relaxation afterwards, and no barrier to it was searched for.", "eV": {"r²SCAN+rVV10": 0.38, "HSE06-D3(BJ)": 0.41, "rev-vdW-DF2": 0.34, "RPBE": -0.24, "ωB97M-V on a cluster": 0.4}, "agreement": "The slab's 3 methods with dispersion agree on the sign, and span 0.07 eV, or 18% of r²SCAN+rVV10's value. RPBE, without dispersion, has the opposite sign to r²SCAN+rVV10.", "zero_point_term_to_add_eV": {"r²SCAN+rVV10": -0.01}}], "rate_constants": {"about": "log₁₀ of rates in s⁻¹ over one saddle at one site, by harmonic transition-state theory. Each takes its method's energies, and r²SCAN+rVV10's quantum vibrations of the atoms that the zero-point terms cover, with those under 50 cm⁻¹ raised to that. The spread is that of the methods with dispersion. It isn't the whole error, since tunnelling, other paths, anharmonic motion and the other atoms' entropy are left out. None is given where a barrier is too low for the theory, or from a molecule that the method binds by under 3kT. They haven't been checked against measurements, and aren't rates of growth or etching.", "tables": [{"of": "From intermediate 1 over saddle 2. The molecule can desorb instead, so this doesn't rank gases by how readily they react.", "rates": [{"celsius": 100, "log10_per_second": {"r²SCAN+rVV10": -6.2, "HSE06-D3(BJ)": -7.4, "rev-vdW-DF2": -5.1, "RPBE": null, "ωB97M-V on a cluster": -9.2}, "spread_in_decades": 4.1}, {"celsius": 200, "log10_per_second": {"r²SCAN+rVV10": -2.2, "HSE06-D3(BJ)": -3.2, "rev-vdW-DF2": -1.3, "RPBE": null, "ωB97M-V on a cluster": -4.5}, "spread_in_decades": 3.2}, {"celsius": 300, "log10_per_second": {"r²SCAN+rVV10": 0.4, "HSE06-D3(BJ)": -0.4, "rev-vdW-DF2": 1.1, "RPBE": null, "ωB97M-V on a cluster": -1.5}, "spread_in_decades": 2.6}, {"celsius": 400, "log10_per_second": {"r²SCAN+rVV10": 2.3, "HSE06-D3(BJ)": 1.6, "rev-vdW-DF2": 2.9, "RPBE": null, "ωB97M-V on a cluster": 0.6}, "spread_in_decades": 2.3}]}, {"of": "Backwards from the path's end over saddle 2. The molecule can desorb instead, so this doesn't rank gases by how readily they react.", "rates": [{"celsius": 100, "log10_per_second": {"r²SCAN+rVV10": 1.6, "HSE06-D3(BJ)": -0.5, "rev-vdW-DF2": 1.1, "RPBE": null, "ωB97M-V on a cluster": -2.7}, "spread_in_decades": 4.3}, {"celsius": 200, "log10_per_second": {"r²SCAN+rVV10": 3.6, "HSE06-D3(BJ)": 1.9, "rev-vdW-DF2": 3.1, "RPBE": null, "ωB97M-V on a cluster": 0.1}, "spread_in_decades": 3.5}, {"celsius": 300, "log10_per_second": {"r²SCAN+rVV10": 4.8, "HSE06-D3(BJ)": 3.5, "rev-vdW-DF2": 4.5, "RPBE": null, "ωB97M-V on a cluster": 2.0}, "spread_in_decades": 2.8}, {"celsius": 400, "log10_per_second": {"r²SCAN+rVV10": 5.8, "HSE06-D3(BJ)": 4.6, "rev-vdW-DF2": 5.5, "RPBE": null, "ωB97M-V on a cluster": 3.4}, "spread_in_decades": 2.4}]}]}, "notes": ["HSE06-D3(BJ)'s exact exchange is on VASP's coarser grid (PRECFOCK = Fast). "], "states": {"about": "All of these are r²SCAN+rVV10's, unless a key names another method. An atom's number is its place in the cell, and a bonded neighbour is any atom within about 1.3 times the sum of the covalent radii, which at a saddle can be a mere contact. Energies count from the surface before the step, with any arriving gas far away. An imaginary wavenumber is from DFT's curvature along a direction that the optimiser's model gave, so its size is roughly a lower limit. Stiff vibrations are the harmonic ones above 1300 cm⁻¹, of the atoms around the reacting bonds alone. A slab's gap and edges are those of the whole thin slab at its k-points, surface states and underside included, so they aren't the material's own. Where a molecule has no bound empty level, its LUMO is a state of its box. The dipole is the whole cell's, and is positive where its positive end is on top. Bader's charges are from VASP's smooth valence density, in basins that critic2 found, and in tests lay up to 0.23 e from those of our DFT code (about 6% of Si's, and 10% of H's). Bader's charges are left out where their basins were doubtful, and on a slab with covalent bonds between like atoms, where their signs can mislead. Hirshfeld's are on another scale, and are usually several times smaller. ", "in_order": [{"state": "the surface before the step", "is": "a minimum", "lengths_Å": {"N134–H137": 1.01}, "stiff_vibrations_per_cm": [1526, 3502, 3602], "bonded_neighbours_Å": {"N134": "H140 1.01, H137 1.01, Si86 1.73", "H137": "N134 1.01"}, "bader_charges_e": {"N134": -1.65, "H137": 0.41}, "hirshfeld_charges_e": {"N134": -0.29, "H137": 0.1}, "gap_eV": {"r²SCAN+rVV10": 3.7, "HSE06-D3(BJ)": 4.14}, "band_edges_from_the_vacuum_eV": {"r²SCAN+rVV10": {"highest_filled": -4.24, "lowest_empty": -0.54}, "HSE06-D3(BJ)": {"highest_filled": -4.87, "lowest_empty": -0.73}}, "dipole_e_Å": 0.75}, {"state": "the arriving gas", "is": "a molecule of ScC₁₅H₁₅", "lengths_Å": {"Sc160–C171": 2.58, "Sc160–C172": 2.52, "Sc160–C173": 2.53, "Sc160–C174": 2.58, "Sc160–C175": 2.65}, "bonded_neighbours_Å": {"Sc160": "15 C at 2.52 to 2.66", "C171": "H176 1.08, C175 1.41, C172 1.42, Sc160 2.58", "C172": "H177 1.08, C173 1.41, C171 1.42, Sc160 2.52", "C173": "H178 1.08, C172 1.41, C174 1.42, Sc160 2.53", "C174": "H179 1.08, C175 1.41, C173 1.42, Sc160 2.58", "C175": "H180 1.08, C171 1.41, C174 1.41, Sc160 2.65"}, "hirshfeld_charges_e": {"C171": -0.11, "C172": -0.12, "C173": -0.11, "C174": -0.11, "C175": -0.1}, "homo_lumo_gap_eV": {"r²SCAN+rVV10": 2.18, "HSE06-D3(BJ)": 3.05}}, {"state": "the path's start", "is": "a minimum", "energy_eV": -0.83, "lengths_Å": {"H137–C171": 2.7, "Sc160–N134": 2.79, "N134–H137": 1.02, "Sc160–C171": 2.52, "Sc160–C172": 2.67, "Sc160–C173": 2.8, "Sc160–C174": 2.71, "Sc160–C175": 2.56}, "bonded_neighbours_Å": {"N134": "H137 1.02, H140 1.02, Si86 1.77", "H137": "N134 1.02", "Sc160": "15 C at 2.48 to 2.80", "C171": "H176 1.08, C175 1.41, C172 1.42, Sc160 2.52", "C172": "H177 1.08, C173 1.40, C171 1.42, Sc160 2.67", "C173": "H178 1.08, C172 1.40, C174 1.41, Sc160 2.80", "C174": "H179 1.08, C173 1.41, C175 1.41, Sc160 2.71", "C175": "H180 1.08, C174 1.41, C171 1.41, Sc160 2.56"}, "hirshfeld_charges_e": {"N134": -0.29, "H137": 0.08, "C171": -0.13, "C172": -0.1, "C173": -0.1, "C174": -0.1, "C175": -0.12}, "gap_eV": {"r²SCAN+rVV10": 3.08, "HSE06-D3(BJ)": 3.92}, "dipole_e_Å": 0.23}, {"state": "saddle 1", "is": "a saddle", "energy_eV": -0.83, "lengths_Å": {"H137–C171": 2.64, "Sc160–N134": 2.73, "N134–H137": 1.02, "Sc160–C171": 2.5, "Sc160–C172": 2.75, "Sc160–C173": 2.98, "Sc160–C174": 2.85, "Sc160–C175": 2.57}, "angles_deg": {"N134–H137–C171": 125, "Sc160–C171–H137": 68, "H137–N134–Sc160": 88, "C171–Sc160–N134": 79, "C172–Sc160–N134": 71, "C173–Sc160–N134": 94, "C174–Sc160–N134": 119, "C175–Sc160–N134": 112}, "bonded_neighbours_Å": {"N134": "H137 1.02, H140 1.02, Si86 1.77, Sc160 2.73", "H137": "N134 1.02", "Sc160": "13 C at 2.47 to 2.75, N134 2.73", "C171": "H176 1.08, C175 1.42, C172 1.42, Sc160 2.50", "C172": "H177 1.08, C173 1.40, C171 1.42, Sc160 2.75", "C173": "H178 1.08, C172 1.40, C174 1.41", "C174": "H179 1.08, C173 1.41, C175 1.41", "C175": "H180 1.08, C174 1.41, C171 1.42, Sc160 2.57"}, "hirshfeld_charges_e": {"N134": -0.29, "H137": 0.08, "C171": -0.14, "C172": -0.1, "C173": -0.09, "C174": -0.09, "C175": -0.12}, "gap_eV": {"r²SCAN+rVV10": 3.18, "HSE06-D3(BJ)": 4.01}, "dipole_e_Å": 0.21}, {"state": "intermediate 1", "is": "a minimum", "energy_eV": -1.01, "lengths_Å": {"H137–C171": 2.57, "Sc160–N134": 2.45, "N134–H137": 1.03, "Sc160–C171": 2.41, "Sc160–C172": 3.14, "Sc160–C173": 3.97, "Sc160–C174": 3.94, "Sc160–C175": 3.1}, "bonded_neighbours_Å": {"N134": "H140 1.03, H137 1.03, Si86 1.78, Sc160 2.45", "H137": "N134 1.03", "Sc160": "11 C at 2.41 to 2.54, N134 2.45", "C171": "H176 1.09, C172 1.43, C175 1.43, Sc160 2.41", "C172": "H177 1.08, C173 1.39, C171 1.43", "C173": "H178 1.08, C172 1.39, C174 1.42", "C174": "H179 1.08, C175 1.39, C173 1.42", "C175": "H180 1.08, C174 1.39, C171 1.43"}, "hirshfeld_charges_e": {"N134": -0.3, "H137": 0.09, "C171": -0.18, "C172": -0.09, "C173": -0.09, "C174": -0.09, "C175": -0.1}, "gap_eV": {"r²SCAN+rVV10": 2.84, "HSE06-D3(BJ)": 3.74}, "dipole_e_Å": 0.08}, {"state": "saddle 2", "is": "a saddle", "energy_eV": 0.51, "lengths_Å": {"H137–C171": 1.31, "Sc160–N134": 2.26, "N134–H137": 1.52, "Sc160–C171": 2.64, "Sc160–C172": 3.57, "Sc160–C173": 4.08, "Sc160–C174": 3.72, "Sc160–C175": 2.83}, "angles_deg": {"N134–H137–C171": 175, "Sc160–C171–H137": 50, "H137–N134–Sc160": 63, "C171–Sc160–N134": 70, "C172–Sc160–N134": 66, "C173–Sc160–N134": 84, "C174–Sc160–N134": 102, "C175–Sc160–N134": 101}, "imaginary_wavenumber_per_cm": 952, "bonded_neighbours_Å": {"N134": "H140 1.02, Si86 1.75, Sc160 2.26", "H137": "C171 1.31, Sc160 2.07", "Sc160": "H137 2.07, N134 2.26, 11 C at 2.43 to 2.64", "C171": "H176 1.10, H137 1.31, C172 1.46, C175 1.48, Sc160 2.64", "C172": "H177 1.08, C173 1.36, C171 1.46", "C173": "H178 1.08, C172 1.36, C174 1.43", "C174": "H179 1.08, C175 1.37, C173 1.43", "C175": "H180 1.08, C174 1.37, C171 1.48"}, "hirshfeld_charges_e": {"N134": -0.38, "H137": 0.02, "C171": -0.12, "C172": -0.04, "C173": -0.07, "C174": -0.05, "C175": -0.09}, "gap_eV": {"r²SCAN+rVV10": 2.48, "HSE06-D3(BJ)": 3.49}, "dipole_e_Å": 0.58}, {"state": "the path's end", "is": "a minimum", "energy_eV": -0.27, "lengths_Å": {"H137–C171": 1.1, "Sc160–N134": 2.06, "N134–H137": 4.55, "Sc160–C171": 4.49, "Sc160–C172": 5.0, "Sc160–C173": 5.63, "Sc160–C174": 5.63, "Sc160–C175": 4.99}, "bonded_neighbours_Å": {"N134": "H140 1.03, Si86 1.73, Sc160 2.06", "H137": "C171 1.10", "Sc160": "N134 2.06, 10 C at 2.43 to 2.53", "C171": "H137 1.10, H176 1.10, C175 1.50, C172 1.50", "C172": "H177 1.08, C173 1.35, C171 1.50", "C173": "H178 1.08, C172 1.35, C174 1.46", "C174": "H179 1.08, C175 1.35, C173 1.46", "C175": "H180 1.08, C174 1.35, C171 1.50"}, "hirshfeld_charges_e": {"N134": -0.46, "H137": 0.05, "C171": -0.07, "C172": -0.04, "C173": -0.05, "C174": -0.05, "C175": -0.05}, "gap_eV": {"r²SCAN+rVV10": 2.24, "HSE06-D3(BJ)": 3.35}, "dipole_e_Å": 0.7}, {"state": "the surface after the step", "is": "a minimum", "lengths_Å": {"Sc160–N134": 2.06}, "stiff_vibrations_per_cm": [3338], "bonded_neighbours_Å": {"N134": "H140 1.03, Si86 1.73, Sc160 2.06", "Sc160": "N134 2.06, 10 C at 2.43 to 2.53"}, "hirshfeld_charges_e": {"N134": -0.46}, "gap_eV": {"r²SCAN+rVV10": 2.26, "HSE06-D3(BJ)": 3.35}, "band_edges_from_the_vacuum_eV": {"r²SCAN+rVV10": {"highest_filled": -4.31, "lowest_empty": -2.06}, "HSE06-D3(BJ)": {"highest_filled": -4.88, "lowest_empty": -1.53}}, "dipole_e_Å": 0.7}, {"state": "the leaving gas", "is": "a molecule of C₅H₆", "lengths_Å": {"H137–C171": 1.1}, "bonded_neighbours_Å": {"H137": "C171 1.10", "C171": "H137 1.10, H176 1.10, C172 1.49, C175 1.50", "C172": "H177 1.08, C173 1.35, C171 1.49", "C173": "H178 1.08, C172 1.35, C174 1.46", "C174": "H179 1.08, C175 1.35, C173 1.46", "C175": "H180 1.08, C174 1.35, C171 1.50"}, "hirshfeld_charges_e": {"H137": 0.06, "C171": -0.07, "C172": -0.05, "C173": -0.06, "C174": -0.06, "C175": -0.05}, "homo_lumo_gap_eV": {"r²SCAN+rVV10": 4.14, "HSE06-D3(BJ)": 4.99}}]}, "structures": {"about": "Positions in Å of the reacting groups and the atoms that hold them, with the vacuum along +z. The slab is periodic in its plane, so two bonded atoms may be printed a cell apart. The minima and saddles are r²SCAN+rVV10's.", "the path's start": "Si86 1.54 9.82 13.05; N134 2.00 8.97 14.53; H137 3.02 9.00 14.57; H140 1.78 7.98 14.39; Sc160 2.08 8.91 17.32; C161 1.82 11.32 16.62; C162 0.55 10.85 17.06; C163 0.63 10.68 18.45; C164 1.93 11.02 18.87; C165 2.65 11.46 17.74; H166 2.10 11.48 15.59; H167 -0.30 10.66 16.43; H168 -0.17 10.34 19.10; H169 2.30 10.99 19.89; H170 3.68 11.78 17.73; C171 4.53 9.23 16.80; C172 4.36 7.89 16.34; C173 4.20 7.07 17.47; C174 4.23 7.88 18.62; C175 4.47 9.21 18.21; H176 4.70 10.10 16.18; H177 4.37 7.55 15.32; H178 4.01 6.01 17.45; H179 4.13 7.55 19.64; H180 4.61 10.05 18.87; C181 0.16 7.38 16.52; C182 1.25 6.57 16.95; C183 1.35 6.70 18.35; C184 0.35 7.60 18.78; C185 -0.40 7.99 17.65; H186 -0.17 7.51 15.50; H187 1.90 5.99 16.31; H188 2.06 6.20 18.99; H189 0.17 7.90 19.80; H190 -1.22 8.69 17.64", "saddle 1": "Si86 1.54 9.82 13.05; N134 2.01 8.98 14.53; H137 3.03 9.01 14.56; H140 1.79 7.99 14.40; Sc160 2.06 8.94 17.26; C161 1.83 11.35 16.60; C162 0.56 10.88 17.03; C163 0.62 10.69 18.43; C164 1.93 11.00 18.85; C165 2.66 11.44 17.72; H166 2.11 11.52 15.57; H167 -0.31 10.72 16.40; H168 -0.18 10.35 19.06; H169 2.30 10.93 19.87; H170 3.70 11.74 17.72; C171 4.49 9.18 16.75; C172 4.39 7.84 16.28; C173 4.32 7.00 17.40; C174 4.32 7.79 18.56; C175 4.46 9.14 18.16; H176 4.64 10.07 16.14; H177 4.39 7.52 15.25; H178 4.17 5.92 17.37; H179 4.26 7.44 19.58; H180 4.58 9.98 18.84; C181 0.19 7.37 16.48; C182 1.29 6.59 16.91; C183 1.39 6.73 18.31; C184 0.38 7.62 18.73; C185 -0.38 7.99 17.60; H186 -0.14 7.48 15.46; H187 1.95 6.01 16.28; H188 2.12 6.25 18.95; H189 0.20 7.93 19.75; H190 -1.21 8.68 17.59", "saddle 2": "Si86 1.50 9.82 13.14; N134 1.84 9.03 14.66; H137 3.09 9.00 15.53; H140 1.73 8.02 14.48; Sc160 1.54 9.13 16.90; C161 1.60 11.55 16.53; C162 0.27 11.20 16.90; C163 0.30 10.83 18.26; C164 1.63 10.91 18.72; C165 2.43 11.37 17.65; H166 1.93 11.78 15.53; H167 -0.59 11.23 16.25; H168 -0.55 10.52 18.85; H169 1.97 10.67 19.72; H170 3.49 11.55 17.67; C171 4.12 8.89 16.34; C172 4.60 7.57 15.93; C173 4.90 6.82 17.03; C174 4.68 7.62 18.19; C175 4.20 8.85 17.82; H176 4.59 9.77 15.90; H177 4.60 7.23 14.90; H178 5.22 5.78 17.03; H179 4.86 7.30 19.22; H180 4.08 9.69 18.48; C181 0.06 7.24 16.46; C182 1.30 6.68 16.83; C183 1.51 6.98 18.20; C184 0.41 7.73 18.66; C185 -0.49 7.90 17.58; H186 -0.37 7.23 15.47; H187 1.99 6.15 16.19; H188 2.37 6.69 18.79; H189 0.28 8.12 19.66; H190 -1.42 8.44 17.61", "the path's end": "Si86 1.53 9.80 13.10; N134 1.92 8.94 14.56; H137 5.46 8.50 17.37; H140 1.72 7.96 14.32; Sc160 2.09 8.89 16.61; C161 2.37 11.31 16.49; C162 1.34 11.09 17.43; C163 1.91 10.48 18.57; C164 3.29 10.29 18.32; C165 3.57 10.80 17.03; H166 2.24 11.65 15.47; H167 0.29 11.33 17.29; H168 1.38 10.18 19.46; H169 3.99 9.84 19.00; H170 4.54 10.80 16.54; C171 6.33 7.95 17.76; C172 6.55 6.66 17.03; C173 6.50 5.64 17.92; C174 6.25 6.17 19.25; C175 6.14 7.52 19.18; H176 7.18 8.63 17.66; H177 6.68 6.60 15.96; H178 6.62 4.59 17.68; H179 6.17 5.57 20.15; H180 5.97 8.20 20.01; C181 0.70 6.89 16.86; C182 1.99 6.43 16.50; C183 2.88 6.72 17.57; C184 2.13 7.32 18.60; C185 0.79 7.44 18.16; H186 -0.19 6.84 16.25; H187 2.28 5.99 15.56; H188 3.93 6.49 17.59; H189 2.52 7.66 19.55; H190 -0.03 7.87 18.73"}, "run_times": ["search for the step's paths with the learned potential PET-MAD and D3(BJ) (190 atoms): 5,574 s on 16 vCPUs (AMD EPYC).", "first guesses at the step's saddles with the learned potential PET-MAD and D3(BJ) (190 atoms): 856 s on 16 vCPUs (AMD EPYC).", "searches for saddles and their ends with a learned potential, and not DFT, 3 runs (190 atoms): 19 to 499 s each on one shared H100.", "relaxations with a learned potential, and not DFT, 2 runs (179 to 190 atoms): 43 to 52 s each on one shared H100.", "checks of the proposed structures with the learned potential PET-MAD and D3(BJ), 2 runs (190 atoms): 99 to 504 s each on 8 vCPUs (AMD EPYC, Intel Xeon).", "search for the lowest product with the learned potential PET-MAD and D3(BJ) (190 atoms): 869 s on 16 vCPUs (Intel Xeon).", "single points of a molecule or a capped cluster in HSE06-D3(BJ), ωB97M-V, r²SCAN+rVV10, in a triple-zeta basis, in PySCF, 2 runs (7 to 11 atoms): 25 to 70 s each on 8 vCPUs (AMD EPYC).", "single points of a molecule or a capped cluster in HSE06-D3(BJ), ωB97M-V, r²SCAN+rVV10, in a triple-zeta basis, in PySCF, 2 runs (27 to 31 atoms): 230 to 380 s each on 16 vCPUs (AMD EPYC, Intel Xeon).", "single points of a molecule or a capped cluster in HSE06-D3(BJ), ωB97M-V, r²SCAN+rVV10, in a triple-zeta basis, in PySCF, 5 runs (38 atoms): 269 to 389 s each on 32 vCPUs (AMD EPYC, Intel Xeon)."]}